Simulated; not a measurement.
{"formula": "BaYFe2O5", "space_group": "P4/mmm", "property": "surface energy and band edges", "of": {"face": "(1 0 2)", "termination": "half a plane of O, with O at 0.34 Å and O at 1.02 Å beneath it as cut"}, "method": {"name": "r²SCAN+U (U = 2.5 eV on Fe) on a slab, with HSE06 for the band edges that are marked so", "program": "dft", "known_error": "Magnets with a gap are untested, and on ten faces of other crystals ionisation energies were on average 0.8 eV too low in r²SCAN and 0.4 eV off in HSE06, and up to 1.7 and 1.1 too low. No slab in those tests had a U."}, "notes": ["The slab was started in the crystal's magnetic order, and no other was tried at the face.", "The moments are sizes, for each element's outermost atoms, however deep those lie. Each is within a sphere whose radius is about 0.4 of its atom's shortest bond, so a change in that bond at the face changes the value by that alone.", "The cut leaves half of one plane on each side, and a face that ends in a whole plane can have very different values.", "The cut breaks 18.8 Ba–O (2.78 to 3.05 Å), 7.0 Fe–O (1.99 to 2.03 Å) and 4.7 Y–O (2.42 Å) bonds per nm², for the two new faces together.", "With a U, the d or f electrons at a face may have several states, and no other was sought.", "The slab is bare and stoichiometric. A learned potential (PET-OMat) chose its cut and starting positions, from which r²SCAN+U relaxed it, with its middle held. A reconstruction may have been missed.", "The remaining notes are on the crystal's structure and ground state.", "A measured crystal that otherwise matches it is reported with a distortion to a lower symmetry, which the calculated one lacks.", "In our tests on oxides, the gap in r²SCAN with a U missed measured ones by 0.5 eV on average, and was about as often too wide as too narrow.", "r²SCAN+U can choose the wrong magnetic order, or give one to a crystal that really has none."], "caution": "Some of these results are doubtful; see the notes after them.", "structure": {"cell": {"a": 3.931, "c": 7.463}, "sites": [["Ba", "1a", 0, 0, 0], ["Y", "1b", 0, 0, 0.5], ["Fe", "2h", 0.5, 0.5, 0.2726], ["O", "1c", 0.5, 0.5, 0], ["O", "4i", 0, 0.5, 0.312]], "relaxed_in": "r²SCAN+U (U = 2.5 eV on Fe)", "starting_structure": "a calculated one from the Materials Project", "slab": {"atoms": 108, "thickness_A": 16.2, "surface_cell": {"a": 7.86, "b": 11.53, "gamma": 70.1}}}, "values": {"surface_energy_J_per_m2": null, "ionisation_energy_eV": 4.09, "electron_affinity_eV": 3.09, "ionisation_energy_hse06_eV": 4.19, "electron_affinity_hse06_eV": 2.56, "gap_at_face_eV": 1.0, "tensile_surface_stress_averaged_over_directions_N_per_m": 1.4, "outer_atoms_move_out_from_slab_middle_A": {"O": -0.2}, "moment_within_spheres_of_topmost_atoms_μB": {"Fe": 3.24}, "their_moment_within_spheres_in_the_crystal_μB": {"Fe": 3.67}}, "ground_state": {"method": "r²SCAN+U", "program": "dft", "energy_above_hull_meV_per_atom": 36, "magnetic_order": "antiferromagnetic"}, "notes_on_the_results": {"notes": ["Those differ slightly, which adds to the error of any difference between the runs, and can by itself fail a check.", "Relaxed in a learned potential, the crystal would itself distort in this face's cell. That may have lowered the surface energy by up to 0.10 J/m², so it isn't given as a value. The slab's free planes may have distorted too, so its other values are less sure.", "The surface energy isn't converged with thickness, or else the two slabs' spins or orbitals are in different states: a thinner slab gives 0.91 J/m².", "Another cut of this face, which the learned potential puts about as low or lower, wasn't calculated to the end or failed a check.", "The remaining notes are on the crystal's structure and ground state.", "Another structure of this formula, one from the Materials Project in space group Pmma, lies 17 meV per atom below the crystal.", "The lowest calculated mixture of competing phases rests on the fitted energy of Fe, with which that metal's compounds are usually off by 0.1 eV for each of its atoms, and seldom by over 0.3. Alloys and other metal-rich compounds of Fe are left out in r²SCAN+U, and one of them might lower the mixture."]}, "run_times": {"this_property": ["The learned potential PET-OMat, first guess at the structure, which DFT may not use (18 atoms): 9 s on 4 vCPUs (AMD EPYC).", "The learned potential PET-OMat, screening and relaxations of candidate slabs, 6 runs: from 61 s (at most 96 atoms, 1 face) to 5.7 min (at most 96 atoms, 9 faces) on 16 vCPUs (AMD EPYC), summing to 14 min.", "r²SCAN+U relaxation in a fixed cell, 6 runs (spin-polarised, cell with vacuum): from 2.4 min (72 atoms, 9 k-points, 7 steps) to 14 min (144 atoms, 6 k-points, 8 steps) on 16 vCPUs (AMD EPYC), summing to 45 min.", "r²SCAN+U single point, 19 runs (spin-polarised): from 26 s (18 atoms, 192 k-points) to 41 min (108 atoms, 49 k-points, cell with vacuum) on 16 vCPUs, summing to 2.1 h.", "r²SCAN+U single point, 3 runs (18 atoms, spin-polarised): from 28 s (72 k-points) to 36 s (81 k-points) on 4 vCPUs (AMD EPYC), summing to 96 s.", "r²SCAN+U single point (144 atoms, 28 k-points, spin-polarised, cell with vacuum): 17 min on 32 vCPUs (AMD EPYC).", "r²SCAN+U single point with band energies, 3 runs (spin-polarised, cell with vacuum): from 5.7 min (108 atoms, 16 k-points, bands at 15 k-points) to 19 min (144 atoms, 12 k-points, bands at 14 k-points) on 16 vCPUs (AMD EPYC), summing to 35 min.", "r²SCAN+U single point with band energies (18 atoms, 32 k-points, bands at 1 k-point, spin-polarised): 19 s on 4 vCPUs (AMD EPYC).", "HSE06 single point with band energies (18 atoms, 32 k-points, bands at 4 k-points, spin-polarised): 42 s on 16 vCPUs (AMD EPYC).", "HSE06 single point, 3 runs (spin-polarised, cell with vacuum): from 12 min (90 atoms, 3 k-points) to 28 min (90 atoms, 6 k-points) on 16 vCPUs (AMD EPYC), summing to 63 min.", "r²SCAN+U single point (90 atoms, 9 k-points, spin-polarised, cell with vacuum): 20 min on 16 vCPUs (AMD EPYC).", "Together these used 90 vCPU-hours.", "These runs were for 5 cuts of its faces together."]}}